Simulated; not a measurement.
{"formula": "KAsSe2", "space_group": "Cc", "property": "electric field gradients and quadrupole couplings", "method": {"name": "r²SCAN+rVV10", "program": "dft", "known_error": "In our tests on 74 crystals, 83 quadrupole couplings of various elements lay typically 10% from the measured ones, and within 25% four times in five, though small ones can be far off."}, "notes": ["The gradients are for atoms at rest. Vzz is the tensor's principal value of largest size. A coupling is the size of eQVzz/h, for the isotope's tabulated quadrupole moment Q (Stone, IAEA, INDC(NDS)-0833, 2021). A site's number counts its element's sites in the structure's order.", "The remaining notes are on the crystal's structure and ground state.", "The gap in r²SCAN+rVV10 is typically 20 to 30% too narrow, by our tests."], "caution": "Some of these results are doubtful; see the notes after them.", "values": {"sites": {"K1": {"Vzz_1e21_V_per_m2": -1.3, "asymmetry": 0.85, "isotope": "39K", "quadrupole_coupling_size_MHz": 1.89, "highest_NQR_line_MHz": 1.05}, "K2": {"Vzz_1e21_V_per_m2": -1.04, "asymmetry": 0.14, "isotope": "39K", "quadrupole_coupling_size_MHz": 1.51, "highest_NQR_line_MHz": 0.759}, "As1": {"Vzz_1e21_V_per_m2": -18.9, "asymmetry": 0.3, "Vzz_axis": "at 43° to its shortest bond (to Se)", "isotope": "75As", "quadrupole_coupling_size_MHz": 142, "highest_NQR_line_MHz": 72.2}, "As2": {"Vzz_1e21_V_per_m2": -21.2, "asymmetry": 0.3, "Vzz_axis": "at 35° to its shortest bond (to Se)", "isotope": "75As", "quadrupole_coupling_size_MHz": 160, "highest_NQR_line_MHz": 81.0}, "Se1": {"Vzz_1e21_V_per_m2": 43.7, "asymmetry": 0.17}, "Se2": {"Vzz_1e21_V_per_m2": -42.6, "asymmetry": 0.3}, "Se3": {"Vzz_1e21_V_per_m2": 41.3, "asymmetry": 0.25}, "Se4": {"Vzz_1e21_V_per_m2": -42.3, "asymmetry": 0.36}}}, "structure": {"cell": {"a": 7.725, "b": 10.443, "c": 12.548, "beta": 106.95}, "sites": [["K", "4a", 0, 0.0304, 0], ["K", "4a", 0.205, 0.2778, 0.7652], ["As", "4a", 0.1005, 0.4086, 0.092], ["As", "4a", 0.2771, 0.1775, 0.3233], ["Se", "4a", 0.0565, 0.0242, 0.2613], ["Se", "4a", 0.106, 0.3786, 0.2885], ["Se", "4a", 0.3022, 0.2615, 0.0567], ["Se", "4a", 0.3045, 0.1973, 0.5234]], "relaxed_in": "r²SCAN+rVV10", "starting_structure": "a measured one from the Crystallography Open Database"}, "ground_state": {"method": "r²SCAN+rVV10", "program": "dft", "energy_above_hull_meV_per_atom": 0, "magnetic_order": "none"}, "notes_on_the_results": {"notes": ["By Löwdin's projections, As1's p orbital along the axis of Vzz holds 1.18 electrons, and the two across it 0.88 each on average; As2's p orbital along the axis of Vzz holds 1.18 electrons, and the two across it 0.87 each on average. These counts move charge from anions to cations, so they compare only between sites with like neighbours, and to about 0.03 electron. In our tests such counts followed large changes of a gradient, but not always those of about 10%.", "Where the asymmetry is near 1, Vzz's sign and axis say little."]}, "run_times": {"this_property": ["r²SCAN+rVV10 single point with electric field gradients (16 atoms, 75 k-points): 22 s on 16 vCPUs (AMD EPYC).", "r²SCAN+rVV10 single point (16 atoms, 75 k-points): 29 s on 16 vCPUs (AMD EPYC).", "Together these used 14 vCPU-minutes."]}}